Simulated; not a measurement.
{"formula": "GaAl3P4", "space_group": "P-43m", "property": "a dopant's or impurity's charge states, levels and formation energy", "of": {"defect": "interstitial W"}, "series": ["Guests between the atoms in GaAl3P4 (P-43m)", "W between the atoms in different crystals"], "results": {"r²SCAN": {"method": {"name": "r²SCAN supercell at one k-point, searched from several starting structures in PBEsol, corrected for its size, and set against HSE06's band edges, with the energies of the states that are stable or nearly so from a larger supercell of 96 atoms", "program": "VASP 6.6.1 for the supercells and the alignment of the band edges, and our DFT code for the host's permittivities, gap in HSE06 and competing phases, with our own scripts for the search, the relaxations and the size correction", "known_error": "As it's run here, against 10 measured levels of interstitials (all in Si or Ge), this method was 0.08 eV off on average, or 7% of the gap (18% at worst), where guessing mid-gap is 27% off. Any that it didn't find in the gap (2) count as at its edge. That passed our mark. As it's run here, against 33 measured levels of 4d and 5d metals on a site (21 in Si or Ge), this method was 0.18 eV off on average, or 14% of the gap (35% at worst), and mostly too high, where guessing mid-gap is 26% off. Any that it didn't find in the gap (5) count as at its edge. That passed our mark. The tests of the method as it's run here weren't blind: the calculation, and our rules for which values count, were refined after results on those cases had been seen, though nothing was fitted to them. Formation energies were checked only for 8 interstitial 3d metals in Si, and were 0.43 eV (16%) from measured ones on average, and mostly too low.", "formation_energies": "They are VASP's, all lowered by 0.03 eV, which is our DFT code's difference from it on single points at a charge of +1, each with its own elements. That is because VASP's PAW files here are lighter."}, "values": {"host_band_gap_in_HSE06_eV": 2.31, "stable_charges": [3, 2, 1, 0], "further_charges_may_be_stable": true, "transition_levels": [{"charges": "+3/+2", "above_valence_band_eV": 0.13, "below_conduction_band_eV": 2.18}, {"charges": "+2/+1", "above_valence_band_eV": 0.67, "below_conduction_band_eV": 1.64}, {"charges": "+1/0", "above_valence_band_eV": 1.27, "below_conduction_band_eV": 1.04}], "formation_energy_with_fermi_level_at_valence_band_top_eV": {"+4": 3.08, "+3": 2.19, "+2": 2.32, "+1": 2.99, "0": 4.26}, "formation_energy_with_fermi_level_in_mid_gap_eV": 4.14, "growth_for_these_energies": {"favours_the_defect": "most", "chemical_potentials_from_elements_at_0_K_eV": {"W": 0.0}, "in_equilibrium_with": ["elemental W"]}, "unpaired_electrons": {"+3": 3, "+2": 2, "+1": 1, "0": 0}, "capture_of_a_carrier": {"charge_before": 0, "captures": "hole", "zero_phonon_line_eV": 1.27, "relaxation_energy_eV": 0.17, "mean_phonon_energy_meV": 41, "huang_rhys_factor": 4.1, "classical_barrier_to_nonradiative_capture_eV": 1.81, "emission_peak_if_radiative_eV": 1.1, "emission_width_at_300_K_eV": 0.24}}, "bader_charges": {"method": "Bader's partition of r²SCAN's density in our DFT code, on VASP's structures and spins, in units of e. They are usually much smaller than formal charges.", "by_the_cell's_charge": {"+3": {"guest": 0.73, "nearest_neighbours": [{"element": "Ga", "count": 1, "mean_charge": 0.87, "in_the_perfect_crystal": 0.93}, {"element": "Al", "count": 3, "mean_charge": 2.22, "in_the_perfect_crystal": 2.21}, {"element": "P", "count": 6, "mean_charge": -1.73, "in_the_perfect_crystal": -1.89}]}, "+2": {"guest": 0.49, "nearest_neighbours": [{"element": "Ga", "count": 1, "mean_charge": 0.83, "in_the_perfect_crystal": 0.93}, {"element": "Al", "count": 3, "mean_charge": 2.23, "in_the_perfect_crystal": 2.21}, {"element": "P", "count": 6, "mean_charge": -1.78, "in_the_perfect_crystal": -1.89}]}, "+1": {"guest": 0.19, "nearest_neighbours": [{"element": "Ga", "count": 1, "mean_charge": 0.81, "in_the_perfect_crystal": 0.93}, {"element": "Al", "count": 3, "mean_charge": 2.23, "in_the_perfect_crystal": 2.21}, {"element": "P", "count": 6, "mean_charge": -1.81, "in_the_perfect_crystal": -1.89}]}, "0": {"guest": -0.1, "nearest_neighbours": [{"element": "Ga", "count": 1, "mean_charge": 0.78, "in_the_perfect_crystal": 0.93}, {"element": "Al", "count": 3, "mean_charge": 2.24, "in_the_perfect_crystal": 2.21}, {"element": "P", "count": 6, "mean_charge": -1.85, "in_the_perfect_crystal": -1.89}]}}}, "second_code": {"method": "Our DFT code repeated the stable states in r²SCAN as single points on VASP's structures and spins, with its own PAW files and its own energies of the elements. It then searched each for a lower electronic state, with the spin free and the atoms held. The structures, the band edges, any change in a larger supercell and any hydrogen-like estimate are taken from the first calculation, so those aren't checked.", "levels_above_valence_band": {"(+3/+2)": {"VASP_eV": 0.13, "dft_eV": 0.16, "difference_as_percent_of_the_gap": 1.3}, "(+2/+1)": {"VASP_eV": 0.67, "dft_eV": 0.68, "difference_as_percent_of_the_gap": 0.7}, "(+1/0)": {"VASP_eV": 1.27, "dft_eV": 1.28, "difference_as_percent_of_the_gap": 0.5}}, "formation_energy_from_the_elements_in_mid_gap": {"VASP_eV": 4.17, "dft_eV": 4.14, "difference_as_percent": -0.7}, "search_by_charge": {"+3": "It found no state more than 0.05 eV lower.", "+2": "It found no state more than 0.05 eV lower.", "+1": "It found no state more than 0.05 eV lower.", "0": "It found no state more than 0.05 eV lower."}}, "g0w0": {"method": "Our DFT code ran G₀W₀ from r²SCAN, without spin–orbit coupling, on the host's own cell, with a k-mesh of 3×3×3, and on the defect's closed shells, with the supercell's 48 sites and one k-point. A closed shell's quasiparticle gives the level with the atoms held, and our own code corrects that for the cell's size, taking its charge as a point. VASP's energy of the relaxation that follows is added where an electron leaves, and subtracted where one arrives. A level that takes several electrons at once is the mean of its steps. These levels weren't converged in the cell's size or checked against measurements, and a d or f level can depend strongly on the functional from which G₀W₀ starts.", "host's_gap_eV": 2.62, "levels": {"(+1/0)": {"r²SCAN's_level_as_percent_of_HSE06's_gap": 55, "G₀W₀'s_level_above_its_valence_band_eV": 1.39, "as_percent_of_its_gap": 53, "steps": [{"from_charge": 0, "to_charge": 1, "G₀W₀'s_level_with_the_atoms_held_eV": 1.24, "r²SCAN's_relaxation_energy_eV": 0.17, "change_in_a_larger_supercell_eV": -0.02}]}}}}, "HSE06": {"method": {"name": "HSE06 supercell at one k-point, with the atoms relaxed from where r²SCAN left them after a search in PBEsol, and corrected for its size, with r²SCAN's changes of energy in a larger supercell of 96 atoms", "program": "Our DFT code, after the semilocal runs in VASP 6.6.1, with our own scripts for the search, the relaxations and the size correction", "known_error": "As it's run here, against 9 measured levels of interstitials (all in Si or Ge), this method was 0.13 eV off on average, or 12% of the gap (28% at worst), where guessing mid-gap is 26% off. Any that it didn't find in the gap (2) count as at its edge. That missed our pass mark, since it lacked over a fifth of the levels. It gave no value for 1 more. As it's run here, against 33 measured levels of 4d and 5d metals on a site (21 in Si or Ge), this method was 0.12 eV off on average, or 10% of the gap (32% at worst), and mostly too high, where guessing mid-gap is 26% off. Any that it didn't find in the gap (6) count as at its edge. That passed our mark. The tests of the method as it's run here weren't blind: the calculation, and our rules for which values count, were refined after results on those cases had been seen, though nothing was fitted to them."}, "values": {"host_band_gap_eV": 2.31, "stable_charges": [3, 2, 1, 0], "further_charges_may_be_stable": true, "transition_levels": [{"charges": "+3/+2", "above_valence_band_eV": 0.13, "below_conduction_band_eV": 2.18}, {"charges": "+2/+1", "above_valence_band_eV": 0.67, "below_conduction_band_eV": 1.64}, {"charges": "+1/0", "above_valence_band_eV": 1.29, "below_conduction_band_eV": 1.02}], "capture_of_a_carrier": {"charge_before": 0, "captures": "hole", "zero_phonon_line_eV": 1.29, "relaxation_energy_eV": 0.15, "mean_phonon_energy_meV": 45, "huang_rhys_factor": 3.3, "classical_barrier_to_nonradiative_capture_eV": 2.2, "emission_peak_if_radiative_eV": 1.14, "emission_width_at_300_K_eV": 0.23}}}, "DD-RSH-CAM": {"method": {"name": "DD-RSH-CAM supercell at one k-point, with the atoms relaxed from where r²SCAN left them after a search in PBEsol, and corrected for its size, with r²SCAN's changes of energy in a larger supercell of 96 atoms", "program": "Our DFT code, after the semilocal runs in VASP 6.6.1, with our own scripts for the search, the relaxations and the size correction", "known_error": "As it's run here, against 9 measured levels of interstitials (all in Si or Ge), this method was 0.23 eV off on average, or 20% of the gap (54% at worst), and mostly too high, where guessing mid-gap is 26% off. Any that it didn't find in the gap (2) count as at its edge. That missed our pass mark, since it lacked over a fifth of the levels. It gave no value for 1 more. As it's run here, against 31 measured levels of 4d and 5d metals on a site (21 in Si or Ge), this method was 0.17 eV off on average, or 13% of the gap (32% at worst), and mostly too high, where guessing mid-gap is 25% off. Any that it didn't find in the gap (6) count as at its edge. That passed our mark. It gave no value for 2 more. The tests of the method as it's run here weren't blind: the calculation, and our rules for which values count, were refined after results on those cases had been seen, though nothing was fitted to them."}, "values": {"host_band_gap_eV": 2.46, "stable_charges": [3, 2, 1, 0], "further_charges_may_be_stable": true, "transition_levels": [{"charges": "+3/+2", "above_valence_band_eV": 0.26, "below_conduction_band_eV": 2.2}, {"charges": "+2/+1", "above_valence_band_eV": 0.78, "below_conduction_band_eV": 1.68}, {"charges": "+1/0", "above_valence_band_eV": 1.38, "below_conduction_band_eV": 1.08}], "capture_of_a_carrier": {"charge_before": 0, "captures": "hole", "zero_phonon_line_eV": 1.38, "relaxation_energy_eV": 0.15, "mean_phonon_energy_meV": 45, "huang_rhys_factor": 3.3, "classical_barrier_to_nonradiative_capture_eV": 2.51, "emission_peak_if_radiative_eV": 1.23, "emission_width_at_300_K_eV": 0.23}}}}, "agreement": "The functionals r²SCAN, HSE06 and DD-RSH-CAM agree that this defect can turn positive (a donor level), and that it is stable at a charge of +3, +2, +1 and 0. A level counts here however deep it is, and needn't dope the crystal. Further charges may be stable in each. Of the levels that can be compared, (+3/+2) differs most: r²SCAN, HSE06 and DD-RSH-CAM put it 6%, 6% and 11% of the way up their gaps, and differ by 5% of the gap. These results aren't independent: the hybrids start from r²SCAN's structures and spins, or from each other's, and try no other charge, and r²SCAN takes HSE06's band edges.", "formation_energy_from_the_elements_in_mid_gap": {"about": "The guest comes from its element at 0 K, and any atom that it replaces returns to its own, so no compound limits their chemical potentials. The Fermi level is in the middle of HSE06's gap, and each method has its own lowest charge there. The elements have r²SCAN's structures and magnetic orders in each method, but for weak moments and moves worth under 0.05 eV, and any change that r²SCAN found in a larger supercell is added in each. Unless it's noted otherwise, the r²SCAN and rev-vdW-DF2 values are VASP's, shifted by our DFT code's difference from it on single points in r²SCAN. The HSE06 value comes from the same code and supercells as its levels, with no dispersion forces. The rev-vdW-DF2 value comes from single points in VASP on r²SCAN's structures and spins, at each charge within 0.5 eV of the lowest in r²SCAN. HSE06's and rev-vdW-DF2's formation energies haven't been checked against measurements. HSE06's value rests on elemental W, and a hybrid is poorly suited to a metal with partly filled d bands.", "r²SCAN": {"program": "VASP, shifted towards our DFT code", "charge": 1, "energy_eV": 4.14}, "HSE06": {"program": "our DFT code", "charge": 1, "energy_eV": 4.12, "by_charge_with_fermi_level_at_valence_band_top_eV": {"+3": 2.17, "+2": 2.3, "+1": 2.96, "0": 4.25}}, "rev-vdW-DF2": {"program": "VASP, shifted towards our DFT code", "charge": 1, "energy_eV": 4.19}, "agreement": {"on_the_sign": "they agree", "spread_eV": 0.07, "spread_as_percent_of_the_mean_size": 2}}, "explaining_quantities": {"about": "These are for the first supercell, and the charges that came out stable, except those whose energy is only an estimate. Each functional relaxes from the last one's structure, and stops once it's predicted to gain under 8 meV more (16 in r²SCAN, after its first step), so distances may be a few hundredths of an Å off its own minimum, or still the last one's. One k-point can split bonds that should be equal, by as much as 6% for a soft centre in a narrow gap, and so a splitting of that size doesn't show a real distortion. A guest's move off its site may be false too. Orbitals are Kohn–Sham ones at the supercell's one k-point, which misses the band edges, and count from that functional's own valence-band top with no correction for the cell's charge, so they aren't transition levels. The nearest atoms needn't all be bonded.", "host_band_edges_on_r²SCAN's_structure_with_the_mean_potentials_aligned": {"r²SCAN": {"valence_band_top_eV": 0.0, "conduction_band_bottom_eV": 1.94}, "HSE06": {"valence_band_top_eV": -0.29, "conduction_band_bottom_eV": 2.02}}, "host_static_permittivity_in_r²SCAN_principal_values": [10.0, 10.0, 10.0], "r²SCAN": {"moments_and_shares": "within VASP's atomic spheres", "by_charge": {"+3": {"nearest_atoms_Å": {"Ga": [2.6], "Al": [2.62, 2.63, 2.63], "P": [2.67, 2.67, 2.68, 2.68, 2.68, 2.69]}, "largest_move_of_a_host_atom_Å": 0.26, "the_cell's_moment_μB": 3, "moment_on_the_guest_μB": 1.97, "highest_filled_orbital": {"eV": -0.33, "percent_on_the_guest": 50}, "lowest_empty_orbital": {"eV": 0.69, "percent_on_the_guest": 71}}, "+2": {"nearest_atoms_Å": {"Ga": [2.52], "Al": [2.58, 2.62, 2.62], "P": [2.66, 2.67, 2.69, 2.69, 2.71, 2.76]}, "largest_move_of_a_host_atom_Å": 0.24, "the_cell's_moment_μB": 2, "moment_on_the_guest_μB": 1.33, "highest_filled_orbital": {"eV": 0.41, "percent_on_the_guest": 68}, "lowest_empty_orbital": {"eV": 0.96, "percent_on_the_guest": 74}}, "+1": {"nearest_atoms_Å": {"Ga": [2.51], "Al": [2.56, 2.56, 2.56], "P": [2.69, 2.69, 2.69, 2.69, 2.73, 2.75]}, "largest_move_of_a_host_atom_Å": 0.19, "the_cell's_moment_μB": 1, "moment_on_the_guest_μB": 0.68, "highest_filled_orbital": {"eV": 0.69, "percent_on_the_guest": 73}, "lowest_empty_orbital": {"eV": 1.28, "percent_on_the_guest": 73}}, "0": {"nearest_atoms_Å": {"Ga": [2.48], "Al": [2.52, 2.53, 2.54], "P": [2.71, 2.72, 2.72, 2.72, 2.72, 2.72]}, "largest_move_of_a_host_atom_Å": 0.16, "the_cell's_moment_μB": 0, "highest_filled_orbital": {"eV": 1.02, "percent_on_the_guest": 72}, "lowest_empty_orbital": {"eV": 2.39, "percent_on_the_guest": 24}}}}, "HSE06": {"moments_and_shares": "Hirshfeld's and Voronoi's, in our DFT code", "by_charge": {"+3": {"nearest_atoms_Å": {"Ga": [2.62], "Al": [2.64, 2.65, 2.65], "P": [2.66, 2.66, 2.66, 2.67, 2.67, 2.67]}, "largest_move_of_a_host_atom_Å": 0.28, "the_cell's_moment_μB": 3, "moment_on_the_guest_μB": 1.88, "highest_filled_orbital": {"eV": -0.38, "percent_on_the_guest": 27}, "lowest_empty_orbital": {"eV": 1.26, "percent_on_the_guest": 40}}, "+2": {"nearest_atoms_Å": {"Ga": [2.54], "Al": [2.59, 2.64, 2.65], "P": [2.65, 2.65, 2.67, 2.67, 2.69, 2.75]}, "largest_move_of_a_host_atom_Å": 0.27, "the_cell's_moment_μB": 2, "moment_on_the_guest_μB": 1.26, "highest_filled_orbital": {"eV": 0.42, "percent_on_the_guest": 41}, "lowest_empty_orbital": {"eV": 1.55, "percent_on_the_guest": 40}}, "+1": {"nearest_atoms_Å": {"Ga": [2.54], "Al": [2.58, 2.58, 2.59], "P": [2.67, 2.67, 2.68, 2.68, 2.72, 2.73]}, "largest_move_of_a_host_atom_Å": 0.21, "the_cell's_moment_μB": 1, "moment_on_the_guest_μB": 0.63, "highest_filled_orbital": {"eV": 0.72, "percent_on_the_guest": 42}, "lowest_empty_orbital": {"eV": 1.91, "percent_on_the_guest": 42}}, "0": {"nearest_atoms_Å": {"Ga": [2.5], "Al": [2.54, 2.55, 2.55], "P": [2.7, 2.7, 2.7, 2.71, 2.71, 2.71]}, "largest_move_of_a_host_atom_Å": 0.18, "the_cell's_moment_μB": 0, "highest_filled_orbital": {"eV": 1.04, "percent_on_the_guest": 43}, "lowest_empty_orbital": {"eV": 2.8, "percent_on_the_guest": 4}}}}, "DD-RSH-CAM": {"moments_and_shares": "Hirshfeld's and Voronoi's, in our DFT code", "by_charge": {"+3": {"nearest_atoms_Å": {"Ga": [2.64], "Al": [2.64, 2.65, 2.65], "P": [2.66, 2.66, 2.66, 2.66, 2.67, 2.67]}, "largest_move_of_a_host_atom_Å": 0.28, "the_cell's_moment_μB": 3, "moment_on_the_guest_μB": 1.93, "highest_filled_orbital": {"eV": -0.47, "percent_on_the_guest": 22}, "lowest_empty_orbital": {"eV": 1.52, "percent_on_the_guest": 39}}, "+2": {"nearest_atoms_Å": {"Ga": [2.56], "Al": [2.58, 2.64, 2.65], "P": [2.65, 2.65, 2.67, 2.67, 2.68, 2.75]}, "largest_move_of_a_host_atom_Å": 0.27, "the_cell's_moment_μB": 2, "moment_on_the_guest_μB": 1.3, "highest_filled_orbital": {"eV": 0.42, "percent_on_the_guest": 41}, "lowest_empty_orbital": {"eV": 1.78, "percent_on_the_guest": 38}}, "+1": {"nearest_atoms_Å": {"Ga": [2.54], "Al": [2.57, 2.57, 2.57], "P": [2.67, 2.67, 2.68, 2.68, 2.72, 2.74]}, "largest_move_of_a_host_atom_Å": 0.21, "the_cell's_moment_μB": 1, "moment_on_the_guest_μB": 0.66, "highest_filled_orbital": {"eV": 0.68, "percent_on_the_guest": 42}, "lowest_empty_orbital": {"eV": 2.12, "percent_on_the_guest": 41}}, "0": {"nearest_atoms_Å": {"Ga": [2.52], "Al": [2.53, 2.55, 2.55], "P": [2.7, 2.7, 2.7, 2.7, 2.71, 2.71]}, "largest_move_of_a_host_atom_Å": 0.18, "the_cell's_moment_μB": 0, "highest_filled_orbital": {"eV": 1.0, "percent_on_the_guest": 42}, "lowest_empty_orbital": {"eV": 2.97, "percent_on_the_guest": 4}}}}}, "structure": {"host": {"relaxed_in": "r²SCAN", "relaxed_by": "our DFT code", "cell": {"a": 5.473}, "sites": [["Ga", "1a", 0, 0, 0], ["Al", "3c", 0, 0.5, 0.5], ["P", "4e", 0.2502, 0.2502, 0.2502]], "starting_structure": "an ordered model of a disordered alloy, made by putting other elements into a structure from the Materials Project or the Crystallography Open Database and relaxing it with the learned potential PET-OMat"}, "defect_in_r²SCAN": {"supercell_vectors_Å": [[-5.473, -5.473, 5.473], [-5.473, 5.473, 5.473], [-5.473, 0.0, -10.945]], "the_16_nearest_atoms_from_the_guest_by_charge_Å": {"+3": [["Ga", 1.49, -1.51, -1.5], ["Al", -1.52, -1.49, 1.53], ["Al", -1.54, 1.53, -1.49], ["Al", 1.5, 1.53, 1.53], ["P", 2.67, 0.01, 0.04], ["P", -0.06, 0.01, -2.67], ["P", -0.02, 2.68, 0.02], ["P", -0.03, -2.68, 0.03], ["P", -2.68, 0.0, 0.01], ["P", 0.01, 0.0, 2.69], ["Al", 1.34, 1.37, -4.09], ["Al", 1.38, -4.08, 1.41], ["Al", -1.42, -4.08, -1.37], ["Al", 4.11, 1.37, -1.34], ["Al", 4.08, -1.39, 1.41], ["Ga", 1.35, 4.13, -1.34]], "+2": [["Ga", 1.4, -1.53, -1.44], ["Al", -1.47, -1.5, 1.49], ["Al", 1.48, 1.52, 1.55], ["Al", -1.54, 1.52, -1.49], ["P", 2.66, 0.04, 0.06], ["P", -0.04, 2.67, 0.03], ["P", -0.09, 0.05, -2.68], ["P", -2.69, 0.02, 0.02], ["P", 0.0, 0.02, 2.71], ["P", -0.06, -2.76, 0.06], ["Al", 1.33, 1.38, -4.07], ["Al", 4.05, -1.37, 1.41], ["Al", 4.08, 1.38, -1.32], ["Ga", 1.33, 4.11, -1.32], ["Al", -1.43, -1.38, -4.07], ["Ga", -4.11, -1.38, -1.36]], "+1": [["Ga", 1.42, -1.5, -1.43], ["Al", -1.48, 1.52, -1.44], ["Al", 1.45, 1.52, 1.47], ["Al", -1.47, -1.49, 1.48], ["P", -2.69, 0.01, 0.02], ["P", 0.0, 0.01, 2.69], ["P", 2.69, 0.04, 0.06], ["P", -0.08, 0.04, -2.69], ["P", -0.03, 2.73, 0.03], ["P", -0.05, -2.74, 0.06], ["Al", 1.32, 1.38, -4.07], ["Al", 4.08, 1.39, -1.32], ["Al", 4.06, -1.37, 1.39], ["Ga", -4.09, -1.38, -1.34], ["Al", -1.41, -1.37, -4.08], ["Al", -1.41, -4.09, -1.35]], "0": [["Ga", 1.43, -1.42, -1.44], ["Al", -1.47, -1.42, 1.48], ["Al", -1.48, 1.48, -1.44], ["Al", 1.44, 1.48, 1.48], ["P", -0.05, -2.71, 0.06], ["P", -2.72, 0.03, 0.02], ["P", -0.03, 2.72, 0.03], ["P", 0.0, 0.03, 2.72], ["P", 2.72, 0.06, 0.07], ["P", -0.08, 0.06, -2.72], ["Al", -1.4, -4.06, -1.34], ["Al", 1.35, -4.06, 1.4], ["Al", 1.33, 1.39, -4.07], ["Al", 4.07, -1.34, 1.4], ["Al", 4.08, 1.39, -1.33], ["Al", -1.41, -1.34, -4.07]]}}}, "notes": {"on all the methods": ["Charges from +6 to 0 were calculated, in a supercell of 48 atoms whose images lie 9.5 Å apart. There, at one mean-value k-point, away from Γ, VASP relaxed 141 defect structures with PBEsol, and then, with r²SCAN, the best at each charge that the defect held. A relaxation stops, often at its first step in the second functional, once it is predicted to gain under 4 meV more in the first or 8 meV in the second (16 after its first step), and that gain is counted. One that runs out of steps may have up to 50 meV left. The size correction (after Kumagai and Oba) uses a static permittivity of 10.0. Of the structures in PBEsol, 88 began from random places, at charges of +3, +2, +1 and 0. An earlier best structure at each such charge was also relaxed further in PBEsol, towards a tolerance of 0.2 meV. Where PBEsol left other forms near the best there, the lowest few were relaxed in r²SCAN too. Last, three in PBEsol began from the best structure of a nearby charge. That stage found no clearly lower state that is counted.", "Only its likeliest places and some random ones were calculated, so a lower one may have been missed.", "A guest that takes a host atom's site, and leaves that atom between the others, can count as this defect too, but the search often misses such forms. The values aren't compared with those of the two as separate defects, which may cost less.", "Only the nearest neighbours are listed, so longer bonds may be left out.", "Every value leaves out spin–orbit coupling, which in r²SCAN narrows the host's gap by 0.02 eV (1%). It is strong in the 5d shell of W, so any level or spin that involves that shell is less sure.", "The host was relaxed with its symmetry kept. On a coarser k-mesh that both codes took, VASP's gap with the supercell's PAW files differs from our DFT code's in HSE06 by +0.003 eV (+0.1%), and in DD-RSH-CAM by +0.009 eV (+0.4%).", "DD-RSH-CAM's share of exact exchange comes from the electronic permittivity in r²SCAN, and wasn't made self-consistent. Fitted to the screening in the random-phase approximation on r²SCAN's bands, its inverse range is 1.24 Å⁻¹.", "The search can still miss a lower structure. In 91 settled defects of a random sample, twelve further random starting structures at each charge that they held lowered the least energy at some Fermi level by over 0.1 eV in 11, in r²SCAN's first supercell. The median of those falls was 0.4 eV (17% of the gap), and the largest 1.9 eV. Counting unstable charges too, 27 of 424 states fell by over 0.1 eV. This record's search had one more round than was tested there, and how often that still misses a structure wasn't measured.", "To scale any error here, 0.1 eV is 4.3% of this crystal's gap in HSE06. The tests and other runs of ours that the methods' notes cite mostly used earlier builds of the programs."], "on r²SCAN": ["Aligned by the mean electrostatic potential, HSE06's valence-band top lies 0.29 eV below r²SCAN's, and its conduction-band bottom 0.08 eV above r²SCAN's, whose gap is 1.94 eV with the supercell's settings. Unless it is said below, a deep level stays put while those edges move, so its depth changes by that edge's shift.", "With r²SCAN, VASP also relaxed the states that are stable or nearly so in a larger supercell, of 96 atoms whose images lie 13.4 Å apart, and corrected them likewise. That changed their energies by +0.07 eV at +3, +0.12 eV at +2, +0.11 eV at +1 and +0.09 eV at 0. The results include those changes, while the structures and the relaxation that follows a capture are the first cell's. Any other charge takes the change of the nearest one that was repeated. Counting from the valence-band top, the first cell alone gave (+3/+2) at 0.08 eV; (+2/+1) at 0.67 eV; (+1/0) at 1.29 eV. A still larger cell might move the formation energy by up to as much again, either way.", "At a charge of +3, with three unpaired electrons and 84% of the atoms' spin on one W, it has 1 Ga at 2.60 Å, 3 Al at 2.63 Å and 6 P at 2.68 Å. At a charge of +2, with two unpaired electrons and 83% of the atoms' spin on one W, it has 1 Ga at 2.52 Å, 3 Al at 2.58 to 2.62 Å and 6 P at 2.66 to 2.76 Å. At a charge of +1, with one unpaired electron and 84% of the atoms' spin on one W, it has 1 Ga at 2.51 Å, 3 Al at 2.56 Å and 6 P at 2.69 to 2.75 Å. At a charge of 0, it has 1 Ga at 2.48 Å, 3 Al at 2.53 Å and 6 P at 2.72 Å.", "At a charge of 0 the defect can capture a hole from the valence-band top, which frees 1.27 eV. The atoms then move, by 1.1 amu^½ Å in mass-weighted distance, and give 0.17 eV to phonons, so the emission peaks at 1.10 eV. Of that relaxation, 0.05 eV is the correction for the cell's size, mostly for the ions' polarisation beyond it. The motion and its forces are only those within the cell. By the forces that set off that motion, the phonons' mean energy is 41 meV, and so the Huang–Rhys factor is 4.1. That makes the band 0.20 eV wide at half its height in the cold, and 0.24 eV at 300 K. The two states' parabolas cross 1.8 eV up, which is the classical barrier to capture without light. Any error in HSE06's gap passes into these energies. Stiff modes rule the phonons' mean energy, so the Huang–Rhys factor is a lower bound. This isn't the light of a transition within W's own d or f shells, which wasn't calculated. In our tests of an earlier version of this method in GaN, emission peaks were 0.15 to 0.9 eV too low, or 4 to 26% of its gap.", "Where W has a partly filled d or f shell, its levels are less sure, since r²SCAN misplaces such a shell. No run was made at a negative charge, since the search stops where PBEsol shows no level of the defect's own for more electrons, so such a state isn't ruled out. That near the valence-band top, and at so high a charge, (+3/+2) may not lie in the gap at all, given the error of the correction for the cell's size.", "With the Fermi level at the valence-band top, the formation energy is 4.57 eV at a charge of +6 and 3.65 eV at +5. By these runs those charges are never stable, and in a larger cell the defect may not keep them.", "At a charge of +4, where it isn't stable, the last carriers may be the band's own, which only so small a cell holds near the defect. The size correction reaches 3.4 eV in the first supercell, so the energy at a charge of +4 and +3 is less sure. The level (+3/+2) lies inside r²SCAN's own valence band, and would leave the gap if it moved with that edge to HSE06's.", "The chemical potentials rest on energies at 0 K in r²SCAN, by our DFT code, of the elements, the host and any competing phases, each relaxed within its symmetry and searched for lower magnetic states in small cells. Those phases were picked from lists of known and predicted crystals by earlier calculations and learned potentials' estimates, so one may have been missed. Unmeasured cells that seem to be only the host with a little of the guest weren't counted."], "on HSE06": ["Our DFT code then relaxed the perfect cell and seven of the defect's structures in HSE06, on the same lattice. The perfect cell's atoms hardly moved. The valence-band top and the gap of 2.31 eV are HSE06's by our DFT code for the crystal's own cell, whose atoms were relaxed likewise, but on a k-mesh and with its symmetry kept. That hardly changed the gap.", "At each structure's end our DFT code searched for a lower electronic state, with the net spin free. The atoms were held in that search, so it can miss a state that is lower only once they have moved. For the states that count it found none more than 0.03 eV lower.", "With r²SCAN, VASP also relaxed the states that are stable or nearly so in a larger supercell, of 96 atoms whose images lie 13.4 Å apart, and corrected them likewise. That changed their energies by +0.07 eV at +3, +0.12 eV at +2, +0.11 eV at +1 and +0.09 eV at 0. HSE06 wasn't run in that cell, and its energies at those charges are given the same changes. Any other charge takes the change of the nearest one that was repeated.", "As the Fermi level rises through the gap, the defect's charge goes from +3 to +2, then +1, then 0. (+3/+2) lies 0.13 eV above the valence-band top and 2.18 eV below the conduction-band bottom. (+2/+1) lies 0.67 eV above the valence-band top and 1.64 eV below the conduction-band bottom. (+1/0) lies 1.29 eV above the valence-band top and 1.02 eV below the conduction-band bottom. No negative state was found to be stable in the gap.", "Counting from the valence-band top, the study from r²SCAN's energies, in the same gap, has (+3/+2) at 0.13 eV; (+2/+1) at 0.67 eV; (+1/0) at 1.27 eV.", "At a charge of +3, with three unpaired electrons and 63% of the atoms' spin on one W, it has 1 Ga at 2.62 Å, 3 Al at 2.65 Å and 6 P at 2.66 Å. At a charge of +2, with two unpaired electrons and 63% of the atoms' spin on one W, it has 1 Ga at 2.54 Å, 3 Al at 2.59 to 2.65 Å and 6 P at 2.65 to 2.75 Å. At a charge of +1, with one unpaired electron and 62% of the atoms' spin on one W, it has 1 Ga at 2.54 Å, 3 Al at 2.58 Å and 6 P at 2.67 to 2.73 Å. At a charge of 0, it has 1 Ga at 2.50 Å, 3 Al at 2.55 Å and 6 P at 2.71 Å.", "The defect's own relaxation in HSE06 gained 0.02 eV at +6, 0.02 eV at +5, 0.03 eV at +4, 0.02 eV at +3, 0.02 eV at +2, 0.01 eV at +1 and 0.01 eV at 0.", "At a charge of 0 the defect can capture a hole from the valence-band top, which frees 1.29 eV. The atoms then move, by 1.1 amu^½ Å in mass-weighted distance, and give 0.15 eV to phonons, so the emission peaks at 1.14 eV. Of that relaxation, 0.05 eV is the correction for the cell's size, mostly for the ions' polarisation beyond it. The motion and its forces are only those within the cell. By the forces that set off that motion, the phonons' mean energy is 45 meV, and so the Huang–Rhys factor is 3.3. That makes the band 0.19 eV wide at half its height in the cold, and 0.23 eV at 300 K. The two states' parabolas cross 2.2 eV up, which is the classical barrier to capture without light. Any error in HSE06's gap passes into these energies. Stiff modes rule the phonons' mean energy, so the Huang–Rhys factor is a lower bound. This isn't the light of a transition within W's own d or f shells, which wasn't calculated. This hybrid's light, as it's calculated here, wasn't checked against measurement.", "Where W has a partly filled d or f shell, its levels are less sure, since its starting structures and spins come from semilocal functionals, and a hybrid too can misplace such a shell. No run was made at a negative charge, since the search stops where PBEsol shows no level of the defect's own for more electrons, so such a state isn't ruled out. That near the valence-band top, and at so high a charge, (+3/+2) may not lie in the gap at all, given the error of the correction for the cell's size."], "on DD-RSH-CAM": ["Our DFT code then relaxed the perfect cell and seven of the defect's structures in DD-RSH-CAM, on the same lattice. The perfect cell's atoms moved by up to 0.01 Å, which gained 0.01 eV, and the defect's structures were given the same moves beforehand. The valence-band top and the gap of 2.46 eV are DD-RSH-CAM's by our DFT code for the crystal's own cell, whose atoms were relaxed likewise, but on a k-mesh and with its symmetry kept. That widened the gap by 0.01 eV. DD-RSH-CAM's share of exact exchange falls from 100% at short range to 13% at long range, which is the inverse of the crystal's electronic permittivity, and is half way between at 0.4 Å.", "At each structure's end our DFT code searched for a lower electronic state, with the net spin free. The atoms were held in that search, so it can miss a state that is lower only once they have moved. For the states that count it found none more than 0.03 eV lower.", "With r²SCAN, VASP also relaxed the states that are stable or nearly so in a larger supercell, of 96 atoms whose images lie 13.4 Å apart, and corrected them likewise. That changed their energies by +0.07 eV at +3, +0.12 eV at +2, +0.11 eV at +1 and +0.09 eV at 0. DD-RSH-CAM wasn't run in that cell, and its energies at those charges are given the same changes. Any other charge takes the change of the nearest one that was repeated.", "As the Fermi level rises through the gap, the defect's charge goes from +3 to +2, then +1, then 0. (+3/+2) lies 0.26 eV above the valence-band top and 2.20 eV below the conduction-band bottom. (+2/+1) lies 0.78 eV above the valence-band top and 1.68 eV below the conduction-band bottom. (+1/0) lies 1.38 eV above the valence-band top and 1.08 eV below the conduction-band bottom. No negative state was found to be stable in the gap.", "Counting from the valence-band top, the study from r²SCAN's energies, in HSE06's gap of 2.3 eV, has (+3/+2) at 0.13 eV; (+2/+1) at 0.67 eV; (+1/0) at 1.27 eV. That puts (+3/+2) 2.18 eV, (+2/+1) 1.64 eV and (+1/0) 1.03 eV below HSE06's conduction-band bottom.", "At a charge of +3, with three unpaired electrons and 64% of the atoms' spin on one W, it has 1 Ga at 2.64 Å, 3 Al at 2.65 Å and 6 P at 2.66 Å. At a charge of +2, with two unpaired electrons and 65% of the atoms' spin on one W, it has 1 Ga at 2.56 Å, 3 Al at 2.58 to 2.65 Å and 6 P at 2.65 to 2.75 Å. At a charge of +1, with one unpaired electron and 64% of the atoms' spin on one W, it has 1 Ga at 2.54 Å, 3 Al at 2.57 Å and 6 P at 2.67 to 2.74 Å. At a charge of 0, it has 1 Ga at 2.52 Å, 3 Al at 2.54 Å and 6 P at 2.70 Å.", "The defect's own relaxation in DD-RSH-CAM gained 0.02 eV at +6, 0.02 eV at +5, 0.03 eV at +4, 0.03 eV at +3, 0.03 eV at +2, 0.02 eV at +1 and 0.01 eV at 0.", "At a charge of 0 the defect can capture a hole from the valence-band top, which frees 1.38 eV. The atoms then move, by 1.1 amu^½ Å in mass-weighted distance, and give 0.15 eV to phonons, so the emission peaks at 1.23 eV. Of that relaxation, 0.05 eV is the correction for the cell's size, mostly for the ions' polarisation beyond it. The motion and its forces are only those within the cell. By the forces that set off that motion, the phonons' mean energy is 45 meV, and so the Huang–Rhys factor is 3.3. That makes the band 0.19 eV wide at half its height in the cold, and 0.23 eV at 300 K. The two states' parabolas cross 2.5 eV up, which is the classical barrier to capture without light. Any error in DD-RSH-CAM's gap passes into these energies. Stiff modes rule the phonons' mean energy, so the Huang–Rhys factor is a lower bound. This isn't the light of a transition within W's own d or f shells, which wasn't calculated. This hybrid's light, as it's calculated here, wasn't checked against measurement.", "Where W has a partly filled d or f shell, its levels are less sure, since its starting structures and spins come from semilocal functionals, and a hybrid too can misplace such a shell. No run was made at a negative charge, since the search stops where PBEsol shows no level of the defect's own for more electrons, so such a state isn't ruled out. That near the valence-band top, and at so high a charge, (+3/+2) may not lie in the gap at all, given the error of the correction for the cell's size."]}, "run_times": ["HSE06 single point, with a search for lower states, in our DFT code, 2 runs (48 to 49 atoms): 214 to 440 s each on 8 vCPUs (Intel Xeon).", "HSE06 relaxation, with a search for lower states, in our DFT code, 8 runs (48 to 49 atoms): 49 to 383 s each on 8 vCPUs (AMD EPYC, Intel Xeon).", "HSE06 band edges of the host in our DFT code, 2 runs (8 atoms): 7 to 10 s each on 16 vCPUs (AMD EPYC, Intel Xeon).", "HSE06 relaxation of the host's own cell in our DFT code (8 atoms): 13 s on 8 vCPUs (AMD EPYC).", "DD-RSH-CAM single point, with a search for lower states, in our DFT code, 2 runs (48 to 49 atoms): 113 to 329 s each on 8 vCPUs (AMD EPYC).", "DD-RSH-CAM relaxation, with a search for lower states, in our DFT code, 8 runs (48 to 49 atoms): 48 to 900 s each on 8 vCPUs (AMD EPYC, Intel Xeon).", "DD-RSH-CAM band edges of the host in our DFT code, 2 runs (8 atoms): 14 to 15 s each on 16 vCPUs (Intel Xeon).", "DD-RSH-CAM relaxation of the host's own cell in our DFT code (8 atoms): 17 s on 8 vCPUs (AMD EPYC).", "HSE06 single point of a reference in our DFT code (1 atoms): 14 s on 8 vCPUs (AMD EPYC).", "r²SCAN single point, with a search for lower states, in our DFT code, 5 runs (48 to 49 atoms): 26 to 79 s each on 8 vCPUs (AMD EPYC, Intel Xeon).", "r²SCAN single point of a reference in our DFT code (1 atoms): 7 s on 8 vCPUs (AMD EPYC).", "G₀W₀ of the host in our DFT code (8 atoms): 7 s on 16 vCPUs (AMD EPYC).", "G₀W₀ of a doped supercell in our DFT code (49 atoms): 93 s on 16 vCPUs (Intel Xeon)."]}